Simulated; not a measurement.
{"formula": "InAsSe3", "space_group": "Cmc2_1", "property": "point defect", "of": {"defect": "Sn on As's site"}, "method": {"name": "r²SCAN+rVV10 supercell at one k-point, searched from several starting structures in PBEsol, corrected for its size, and set against HSE06's band edges", "program": "VASP 6.6.1, with our DFT code for the band edges and the permittivity, and pydefect 0.10.1 for the correction"}, "notes": ["Charges from +1 to −1 were calculated, in a supercell of 50 atoms whose images lie 10.1 Å apart. There, at one mean-value k-point, away from Γ, VASP relaxed nine defect structures with PBEsol, and then, with r²SCAN+rVV10, the best at each charge that the defect held. A relaxation stops, often at its first step in the second functional, once it is predicted to gain under 4 meV more in the first or 8 meV in the second, and that gain is counted. One that runs out of steps may have up to 50 meV left. The size correction (after Kumagai and Oba) uses a static permittivity of 11 to 65 by axis.", "Only the nearest neighbours are listed, so longer bonds may be left out."], "caution": "The crystal's structure or ground state is in some doubt; see the notes after the results.", "structure": {"cell": {"a": 3.855, "b": 19.414, "c": 6.598}, "sites": [["In", "4a", 0, 0.162, 0], ["As", "4a", 0, 0.3522, 0.0001], ["Se", "4a", 0, 0.0791, 0.3424], ["Se", "4a", 0, 0.2502, 0.6535], ["Se", "4a", 0, 0.4164, 0.3236]], "relaxed_in": "r²SCAN+rVV10", "starting_structure": "a calculated one from the Alexandria database"}, "values": {"host_band_gap_eV": 1.22, "stable_charges": [1, -1], "further_charges_may_be_stable": true, "transition_levels": [{"charges": "+1/-1", "above_valence_band_eV": 0.67, "below_conduction_band_eV": 0.55}], "formation_energy_with_fermi_level_at_valence_band_top_eV": {"+1": -0.29, "0": 0.41, "-1": 1.05}, "formation_energy_with_fermi_level_in_mid_gap_eV": 0.32, "growth_for_these_energies": {"favours_the_defect": "most", "chemical_potentials_from_elements_at_0_K_eV": {"Sn": -0.87, "As": 0.0}, "in_equilibrium_with": ["elemental As", "solid As₂Se₃ from the Materials Project", "solid SnSe₂ from the Materials Project"]}, "capture_of_a_carrier": {"charge_before": -1, "captures": "hole", "zero_phonon_line_eV": 0.64, "relaxation_energy_eV": 0.21, "mean_phonon_energy_meV": 17, "huang_rhys_factor": 12.0, "classical_barrier_to_nonradiative_capture_eV": 0.23, "emission_peak_if_radiative_eV": 0.43, "emission_width_at_300_K_eV": 0.25}}, "ground_state": {"method": "r²SCAN+rVV10", "program": "our DFT code", "energy_above_hull_meV_per_atom": 4, "magnetic_order": "none"}, "notes_on_the_results": {"notes": ["Aligned by the mean electrostatic potential, HSE06's valence-band top lies 0.13 eV below r²SCAN+rVV10's, and its conduction-band bottom 0.14 eV above r²SCAN+rVV10's, whose gap is 0.95 eV with the supercell's settings. Unless it is said below, a deep level stays put while those edges move, so its depth changes by that edge's shift.", "The level (+1/−1) takes more than one electron at once, but there the charge 0 lies 0.03 eV higher, so near that a negative U isn't shown.", "At a charge of −1, it has 6 Se at 2.71 to 3.05 Å, where As had 6 Se at 2.47 to 3.03 Å. At a charge of +1, it has 6 Se at 2.62 to 2.90 Å, where As had 5 Se at 2.47 to 2.95 Å.", "These energies put the crystal 4 meV per atom above its competing phases of other formulas, which is within the functional's error, so it is taken as level with them, which narrows the chemical potentials' range or fixes them.", "At a charge of −1 the defect can capture a hole from the valence-band top, which frees 0.64 eV. The atoms then move, by 2.6 amu^½ Å in mass-weighted distance, and give 0.21 eV to phonons, so the emission peaks at 0.43 eV. Of that relaxation, 0.07 eV is the correction for the cell's size, mostly for the ions' polarisation beyond it. The motion and its forces are only those within the cell. By the forces that set off that motion, the phonons' mean energy is 17 meV, and so the Huang–Rhys factor is 12. That makes the band 0.14 eV wide at half its height in the cold, and 0.25 eV at 300 K. The two states' parabolas cross 0.23 eV up, which is the classical barrier to capture without light. Any error in HSE06's gap passes into these energies. This capture is at the level (0/−1), 0.64 eV above the valence-band top and 0.58 eV below the conduction-band bottom. That isn't among the levels above, since the state at a charge of 0 misses being stable by 0.03 eV where it comes nearest. In that state, with one unpaired electron, it has 6 Se at 2.66 to 2.98 Å, where As had 6 Se at 2.47 to 3.03 Å. Stiff modes rule the phonons' mean energy, so the Huang–Rhys factor is a lower bound. In our tests in GaN, this method's emission peaks were 0.15 to 0.9 eV too low.", "With the Fermi level less than 0.29 eV above the valence-band top, or less than 0.17 eV below the conduction-band bottom, its energy is below zero, so it would form until it had pushed the Fermi level back.", "The remaining notes are on the crystal's structure and ground state.", "The crystal's relaxation moved far from the starting structure.", "At its size, the gap in r²SCAN+rVV10 is typically 20 to 40% too narrow, by our tests, and can be under half the real one."], "on_the_method": {"known_error": "Twenty donors' levels were 0.15 eV from measured ones on average, but the seven deeper than 0.1 eV were 0.4 off and the worst 1.4; formation energies were 0.5 eV off for Schottky and Frenkel pairs, nearly all in halides, and a like calculation of neutral oxygen vacancies was 0.8 eV off."}}, "run_times": {"this_property": ["Our DFT code, r²SCAN single point, 2 runs (10 atoms): 11 s (36 k-points) and 25 s (144 k-points) on 4 vCPUs (AMD EPYC).", "Our DFT code, r²SCAN single point with band energies, 3 runs (10 atoms, 36 k-points): from 12 s (bands at 35 k-points) to 18 s (bands at 66 k-points) on 4 vCPUs (AMD EPYC), summing to 42 s.", "Our DFT code, HSE06 single point with band energies (10 atoms, 80 k-points, bands at 6 k-points): 5.1 min on 16 vCPUs (Intel Xeon).", "Our DFT code, r²SCAN single point with band energies (10 atoms, 135 k-points, bands at 4 k-points): 14 s on 4 vCPUs (Intel Xeon).", "Our DFT code, r²SCAN DFPT Γ-point phonons, permittivity and Born charges with their ground state (10 atoms, 135 k-points, 600-point k-mesh for the density and further k-points of its own for the field's response): 2.2 min on 16 vCPUs (Intel Xeon).", "pydefect, finite-size charge corrections, 9 runs: 2 to 3 s each on 4 vCPUs (AMD EPYC), summing to 20 s.", "Its runs, timed or not, include those on the perfect crystal, and any on an element, but not those behind its hull of competing phases."]}}